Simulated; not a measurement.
{"formula": "FeCoSi2", "space_group": "Cm", "property": "plasma frequency and Fermi velocity", "method": {"name": "r²SCAN", "program": "The DFT code and BoltzTraP2 26.3.1", "known_error": "In our tests on 28 metals, its plasma frequencies missed the measured ones by 13% in the median and were mostly too high, most of all in the magnets Fe and FeSn, at 1.7 and 2.6 times the measured."}, "notes": ["BoltzTraP2 interpolated the bands from 663 irreducible k-points. The sums over the Fermi surface are at 300 K, without spin–orbit coupling. The plasma frequency is Drude's, unscreened. All electrons are taken to have one mean free path λ, which isn't calculated. Correlations that make electrons heavier are left out.", "These are the figures of the magnetic order that is given, and can change much with that order.", "The remaining notes are on the crystal's structure and ground state.", "r²SCAN puts the magnetic metals Cr, Fe and Co too low in energy beside many of their compounds, so one that has been made can seem unstable, most of all where that element is among its competing phases.", "r²SCAN can give a metal moments that are too large, or that the real one lacks, and can choose the wrong order."], "structure": {"cell": {"a": 8.264, "b": 2.699, "c": 3.936, "beta": 105.35}, "sites": [["Fe", "2a", 0, 0, 0], ["Co", "2a", 0.2339, 0, 0.6085], ["Si", "2a", 0.4937, 0, 0.4899], ["Si", "2a", 0.7382, 0, 0.1138]], "relaxed_in": "r²SCAN", "starting_structure": "a calculated one from the Alexandria database"}, "values": {"plasma_frequency_eV": 2.78, "rms_fermi_velocity_1e5_m_per_s": 2.7, "resistivity_times_mean_free_path_1e-16_ohm_m2": 21.4, "lowest_plasma_frequency_eV": 1.52, "highest_plasma_frequency_eV": 3.27, "resistivity_times_mean_free_path_along_best_axis_1e-16_ohm_m2": 14.7, "resistivity_times_mean_free_path_along_worst_axis_1e-16_ohm_m2": 40.9}, "ground_state": {"method": "r²SCAN", "program": "dft", "energy_above_hull_meV_per_atom": 103, "magnetic_order": "antiferromagnetic"}, "notes_on_the_results": {"notes": ["The plasma frequency is 3.27 eV along b, 3.19 at 7° from c and 1.52 at 7° from the normal to the bc plane, with a root mean square of 2.78. On their own k-mesh, these sums have 0.43 states per eV and atom at the Fermi level.", "The resistivity times λ is 14.7 × 10⁻¹⁶ Ω m² along b, 21.0 at 2° from the normal to the ab plane and 40.9 at 2° from a, with a harmonic mean of 21.4.", "The remaining notes are on the crystal's structure and ground state.", "The crystal lies 103 meV per atom above another structure of this formula, one from the Materials Project in space group P2_1."]}, "run_times": {"this_property": ["r²SCAN single point with band energies, 3 runs (8 atoms, 1,152 k-points, spin-polarised): from 20 s (bands at 239 k-points) to 43 s (bands at 663 k-points) on 16 vCPUs (AMD EPYC), summing to 1.8 min.", "BoltzTraP2, band interpolation and Boltzmann transport, 2 runs (8 atoms, 6 bands): 5 s (239 irreducible k-points) and 7 s (663 irreducible k-points) on 4 vCPUs (AMD EPYC).", "Together these used 29 vCPU-minutes."]}}